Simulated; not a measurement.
{"formula": "Sc2Te3", "space_group": "Fddd", "property": "point defect", "of": {"defect": "Mg on Sc's site", "site": ["Sc", "16g", 0.125, 0.125, 0.3746]}, "method": {"name": "r²SCAN+rVV10 supercell at one k-point, searched from several starting structures in PBEsol, corrected for its size, and set against HSE06's band edges, with the energies of the states that are stable or nearly so from a larger supercell of 120 atoms", "program": "VASP 6.6.1, with our DFT code for the band edges and the permittivity, and pydefect 0.10.1 for the correction", "known_error": "Twenty-four acceptors' levels were 0.26 eV from measured ones on average, and mostly too deep; formation energies were 0.5 eV off for Schottky and Frenkel pairs, nearly all in halides, and a like calculation of neutral oxygen vacancies was 0.8 eV off; those tests had no larger supercell, with which 21 acceptors' error fell from 0.22 to 0.16 eV."}, "notes": ["Only the nearest neighbours are listed, so longer bonds may be left out. An element's sites are numbered in the order in which the structure lists them.", "The remaining notes are on the crystal's structure and ground state.", "With spin–orbit coupling a gap in r²SCAN+rVV10 is usually too narrow, so it needn't be nearer the real one than the gap without."], "caution": "Some of these results are doubtful; see the notes after them.", "structure": {"origin_choice": 2, "cell": {"a": 8.255, "b": 11.661, "c": 24.681}, "sites": [["Sc", "16g", 0.125, 0.125, 0.0428], ["Sc", "16g", 0.125, 0.125, 0.3746], ["Te", "16e", 0.378, 0.125, 0.125], ["Te", "32h", 0.1247, 0.3749, 0.5419]], "relaxed_in": "r²SCAN+rVV10", "starting_structure": "a measured one from the Crystallography Open Database"}, "values": {"host_band_gap_eV": 0.6, "stable_charges": [0, -1], "transition_levels": [{"charges": "0/-1", "above_valence_band_eV": 0.01, "below_conduction_band_eV": 0.59, "kind": "shallow acceptor"}], "formation_energy_with_fermi_level_at_valence_band_top_eV": {"0": 0.46, "-1": 0.47}, "formation_energy_with_fermi_level_in_mid_gap_eV": 0.17, "growth_for_these_energies": {"favours_the_defect": "most", "chemical_potentials_from_elements_at_0_K_eV": {"Mg": -1.97, "Sc": -3.47}, "in_equilibrium_with": ["solid MgTe from the Materials Project", "solid MgTe₂ from the Materials Project"]}}, "ground_state": {"method": "r²SCAN+rVV10", "program": "our DFT code", "energy_above_hull_meV_per_atom": 0, "magnetic_order": "none"}, "notes_on_the_results": {"notes": ["Charges from +1 to −1 were calculated, in a supercell of 60 atoms whose images lie 11.7 Å apart. There, at one mean-value k-point, away from Γ, VASP relaxed 34 defect structures with PBEsol, and then, with r²SCAN+rVV10, the best at each charge that the defect held. A relaxation stops, often at its first step in the second functional, once it is predicted to gain under 4 meV more in the first or 8 meV in the second, and that gain is counted. One that runs out of steps may have up to 50 meV left. The size correction (after Kumagai and Oba) uses a static permittivity of 22 to 23 by axis, from our DFT code's perturbation theory with r²SCAN. That functional gives this crystal a direct gap of only 0.26 eV, so the permittivity is a rough one, from a coarse k-mesh that avoids the points of high symmetry. Each of two sites of Sc had its own search through the charges. The numbers here are for the site Sc2, on which the defect costs least in r²SCAN+rVV10, to within 0.05 eV, at a charge of −1.", "Aligned by the mean electrostatic potential, HSE06's valence-band top lies 0.14 eV below r²SCAN+rVV10's, and its conduction-band bottom 0.22 eV above r²SCAN+rVV10's, whose gap is 0.24 eV with the supercell's settings. Spin–orbit coupling is left out, and may narrow that gap by up to a few tenths of an eV. Unless it is said below, a deep level stays put while those edges move, so its depth changes by that edge's shift.", "With r²SCAN+rVV10, VASP also relaxed the states that are stable or nearly so in a larger supercell, of 120 atoms whose images lie 16.0 Å apart, and corrected them likewise. That changed their energies by +0.01 eV at −1. The results include those changes, while the structures and any other state's energy are the first cell's. Counting from the valence-band top, the first cell alone gave (0/−1) shallow, under 0.01 eV from the valence-band top by a hydrogen-like model.", "The level (0/−1) is shallow: no deeper state of its hole was found by a search that began in PBEsol, and a hydrogen-like model with a calculated band mass of 0.28 free-electron masses binds it by under 0.01 eV.", "At a charge of −1, it has 6 Te at 2.91 to 2.98 Å, where Sc had 6 Te at 2.91 Å.", "The levels on the other site are only for information, and are from r²SCAN+rVV10's energies in the first supercell, counted from HSE06's valence-band top. On Sc1 it costs 0.11 eV more in mid-gap, and has (0/−1) shallow, under 0.01 eV from the valence-band top by a hydrogen-like model.", "With the Fermi level less than 0.13 eV below the conduction-band bottom its energy is below zero, so it would form until it had pushed the Fermi level back.", "Another form of this crystal is 1 meV per atom lower, so this one may be unstable to a distortion that this supercell can't hold.", "The remaining notes are on the crystal's structure and ground state.", "In r²SCAN+rVV10, a gap as narrow as this crystal's is often half the real one, or less."]}, "run_times": {"this_property": ["Our DFT code, r²SCAN single point (20 atoms, 25 k-points): 12 s on 4 vCPUs (AMD EPYC).", "Our DFT code, r²SCAN single point (20 atoms, 96 k-points): 12 s on 16 vCPUs (AMD EPYC).", "Our DFT code, r²SCAN single point with band energies, 2 runs (20 atoms, 48 k-points): 14 s (bands at 18 k-points) and 26 s (bands at 63 k-points) on 16 vCPUs (AMD EPYC).", "Our DFT code, HSE06 single point with band energies, 2 runs (20 atoms, 32 k-points): 2.6 min (bands at 4 k-points) and 3.7 min (bands at 1 k-point) on 32 vCPUs (AMD EPYC).", "Our DFT code, r²SCAN single point with band energies (20 atoms, 32 k-points, bands at 4 k-points): 3 s on one H100 GPU.", "Our DFT code, r²SCAN DFPT permittivity and Born charges with their ground state (20 atoms, 15 k-points): 76 s on one H100 GPU.", "Our DFT code, r²SCAN DFPT Γ-point phonons with their ground state (20 atoms, 15 k-points): 39 min on 16 vCPUs (AMD EPYC).", "pydefect, finite-size charge corrections, 33 runs: 2 to 4 s each on 4 vCPUs (Intel Xeon), summing to 76 s.", "Its runs, timed or not, include those on the perfect crystal, and any on an element, but not those behind its hull of competing phases."]}}